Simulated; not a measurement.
{"formula": "ZrAgGaAl", "space_group": "Pmmm", "property": "plasma frequency and Fermi velocity", "method": {"name": "r²SCAN", "program": "The DFT code and BoltzTraP2 26.3.1", "known_error": "In our tests on 28 metals, its plasma frequencies missed the measured ones by 13% in the median and were mostly too high, most of all in the magnets Fe and FeSn, at 1.7 and 2.6 times the measured."}, "notes": ["BoltzTraP2 interpolated the bands from 468 irreducible k-points. The sums over the Fermi surface are at 300 K, without spin–orbit coupling. The plasma frequency is Drude's, unscreened. All electrons are taken to have one mean free path λ, which isn't calculated. Correlations that make electrons heavier are left out."], "structure": {"cell": {"a": 3.983, "b": 4.128, "c": 4.27}, "sites": [["Zr", "1a", 0, 0, 0], ["Ag", "1g", 0, 0.5, 0.5], ["Ga", "1f", 0.5, 0.5, 0], ["Al", "1d", 0.5, 0, 0.5]], "relaxed_in": "r²SCAN", "starting_structure": "a calculated one from the Alexandria database"}, "values": {"plasma_frequency_eV": 4.83, "rms_fermi_velocity_1e5_m_per_s": 6.86, "resistivity_times_mean_free_path_1e-16_ohm_m2": 15.6, "lowest_plasma_frequency_eV": 4.26, "highest_plasma_frequency_eV": 5.59, "resistivity_times_mean_free_path_along_best_axis_1e-16_ohm_m2": 11.2, "resistivity_times_mean_free_path_along_worst_axis_1e-16_ohm_m2": 20.5}, "ground_state": {"method": "r²SCAN", "program": "dft", "energy_above_hull_meV_per_atom": 82, "magnetic_order": "none"}, "notes_on_the_results": {"notes": ["The plasma frequency is 5.59 eV along a, 4.53 along b and 4.26 along c, with a root mean square of 4.83. On their own k-mesh, these sums have 0.33 states per eV and atom at the Fermi level.", "The resistivity times λ is 11.2 × 10⁻¹⁶ Ω m² along a, 18.6 along b and 20.5 along c, with a harmonic mean of 15.6."]}, "run_times": {"this_property": ["r²SCAN single point with band energies, 3 runs (4 atoms, 640 k-points): from 11 s (bands at 320 k-points) to 14 s (bands at 468 k-points) on 4 vCPUs (AMD EPYC), summing to 39 s.", "BoltzTraP2, band interpolation and Boltzmann transport, 2 runs (4 atoms, 3 bands): 7 s (468 irreducible k-points) and 8 s (189 irreducible k-points) on 4 vCPUs (AMD EPYC).", "Together these used 3.6 vCPU-minutes."]}}